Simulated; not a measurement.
{"formula": "InNpCl5", "space_group": "C2/c", "property": "refractive index and optical absorption", "method": {"name": "r²SCAN+rVV10 by independent particles, moved to HSE06's gap, without excitons, local fields, phonons or spin–orbit coupling", "program": "dft", "known_error": "We have no test on magnets, and in our tests on 54 other crystals with direct gaps over 1.2 eV, it missed the refractive index measured below the gap by 3% on average."}, "notes": ["In a magnet one shift for all transitions is crude, and those within an ion's own shell, which colour many such crystals, are missing. With Np, spin–orbit coupling could lower the edge by anything from almost nothing to about 1.2 eV, and no value from this spectrum is corrected for that. If p, d or f levels of Np form a band edge, spin–orbit coupling mixes them, which can brighten a weak or forbidden transition, though not one that parity forbids, and can shrink the spread between polarisations. r²SCAN+rVV10 misplaces the f levels of Np, so the transitions from or to them are unreliable.", "Spin–orbit coupling, which is left out, splits a partly filled f shell, and may change the gap and this spectrum markedly.", "The onsets share the error of HSE06's gap. We have no test on such magnets, and in our tests on four magnetic dioxides of actinides HSE06 missed the measured gap by 0.3 eV on average.", "The remaining notes are on the crystal's structure and ground state.", "A partly filled 5f shell has several states in r²SCAN, and a calculation can end in one that is up to 0.1 eV per atom above the lowest, with another gap and another ranking of the magnetic orders.", "The ground state's moments on neptunium are the spins alone, without the orbital moments that spin–orbit coupling brings. The real moments on neptunium, and their order, may be quite different, or they may vanish.", "r²SCAN puts the filled 5f levels of neptunium too high and the empty ones too low, so the real gap may be much wider than r²SCAN's, as it was by 1.5 to 2 eV in our tests of three dioxides.", "r²SCAN+rVV10 can choose the wrong magnetic order, or give one to a crystal that really has none."], "caution": "The crystal's structure or ground state is in some doubt; see the notes after the results.", "structure": {"cell": {"a": 11.452, "b": 7.359, "c": 10.875, "beta": 114.17}, "sites": [["In", "4e", 0, 0.4965, 0.25], ["Np", "4a", 0, 0, 0], ["Cl", "4e", 0, 0.0472, 0.25], ["Cl", "8f", 0.1131, 0.3103, 1.0334], ["Cl", "8f", 0.2111, 0.1647, 0.6232]], "relaxed_in": "r²SCAN+rVV10", "starting_structure": "a calculated one from the Alexandria database"}, "values": {"refractive_index_at_long_wavelengths": 1.96, "electronic_permittivity": 3.85, "refractive_index_at_589_nm": 2.05, "refractive_index_at_589_nm_by_polarisation": {"at 17° from c": 1.96, "along b": 2.07, "at 41° from a": 2.12}, "birefringence_at_long_wavelengths": 0.116, "birefringence_at_589_nm": 0.154, "abbe_number": null, "onset_of_direct_absorption_at_1_per_μm_eV": 2.6, "onset_above_band_gap_eV": 0.14, "onset_of_direct_absorption_at_10_per_μm_eV": 4.03, "direct_absorption_at_589_nm_per_μm": 0, "efficiency_of_an_ideal_solar_cell_0.5_μm_thick_by_direct_absorption_percent": 9.7}, "ground_state": {"method": "r²SCAN+rVV10", "program": "dft", "energy_above_hull_meV_per_atom": 189, "magnetic_order": "antiferromagnetic"}, "notes_on_the_results": {"notes": ["Every transition is moved up by 1.11 eV, which makes the least direct gap 2.50 eV, as in HSE06. The band gap in HSE06 is 2.46 eV, and without phonons nothing is absorbed between the two.", "The transition across r²SCAN+rVV10's least direct gap is forbidden or nearly so: its Kane energy 2|p|²/m is under 0.01 eV. No transition at that point up to 3.0 eV higher has a mean Kane energy of 1 eV.", "Some polarisation reaches 1 per μm at 2.58 eV, and at 2.76 eV all of them do, a spread of 0.18 eV. The first polarisation lies along b and the last at 18° from c, 90° apart.", "Up to 9 eV, the mean ε₂, smoothed by 0.1 eV, has peaks of 0.71 at 3.1 eV, 1.0 at 4.3 eV, 5.1 at 5.9 eV and 4.3 at 7.2 eV.", "The mean index rises by 0.1290 from 656 to 486 nm, for an Abbe number of 8.1, which doesn't count, since the crystal absorbs at or near those wavelengths.", "Sunlight (AM1.5G) offers 6.7 mA/cm² above the band gap of 2.46 eV, of which a film 500 nm thick on a mirror, with no reflection at its front, absorbs 4.9. With only the radiative loss of a perfect absorber with that gap, a film's efficiency would be 9.7%.", "The remaining notes are on the crystal's structure and ground state.", "The crystal's relaxation moved far from the starting structure."]}, "run_times": {"this_property": ["HSE06 single point with band energies, 2 runs (28 atoms, 12 k-points, bands at 6 k-points, spin-polarised): 12 to 15 min each on 32 vCPUs (Intel Xeon).", "PBEsol+U single point, with its SCF unconverged (28 atoms, 6 k-points, spin-polarised): 80 s on 4 vCPUs (Intel Xeon).", "PBEsol+U single point, 2 runs (28 atoms, 6 k-points, spin-polarised): 23 s to 3.9 min each on 4 vCPUs (Intel Xeon).", "PBEsol+U search for the lowest filling of the orbitals (28 atoms, 6 k-points, spin-polarised, light settings): 6.9 min on 4 vCPUs (Intel Xeon).", "r²SCAN+rVV10 single point with independent-particle optics, 2 runs (28 atoms, 48 k-points, spin-polarised): 2.8 min (1 k-point for the optics, 92 empty bands) and 64 min (194 empty bands, k·p interpolation between the k-points) on 16 vCPUs (Intel Xeon).", "Together these used 34 vCPU-hours."]}}